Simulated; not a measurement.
{"formula": "La2Cu(SeO3)4", "space_group": "P2_1/c", "property": "vacancy", "of": {"defect": "La vacancy", "charge": 0}, "method": {"name": "r²SCAN supercell, relaxed in a fixed cell", "program": "dft", "known_error": "In 25 pure metals the vacancy's energy was 0.3 eV from the measured one on average and up to 1.1 eV off, and five vacancies other than O's in compounds with a gap were 0.2 to 1.1 eV too low; no alloy or metallic compound was checked, and of magnetic compounds only two oxides, whose O vacancies were 0.3 and 0.9 eV too high."}, "notes": ["Only the neutral defect was calculated, though in a crystal with a gap a charged one may cost less.", "The remaining notes are on the crystal's structure and ground state.", "r²SCAN can choose the wrong magnetic order, or give one to a crystal that really has none."], "caution": "Some of these results are doubtful; see the notes after them.", "structure": {"cell": {"a": 10.627, "b": 7.147, "c": 8.433, "beta": 110.67}, "sites": [["La", "4e", 0.4158, 0.1684, 0.2631], ["Cu", "2a", 0, 0, 0], ["Se", "4e", 0.1275, 0.171, 0.3711], ["Se", "4e", 0.311, 0.6805, 0.368], ["O", "4e", 0.056, 0.1129, 0.8303], ["O", "4e", 0.1433, 0.1281, 0.1768], ["O", "4e", 0.2934, 0.2168, 0.4696], ["O", "4e", 0.3471, 0.6152, 0.571], ["O", "4e", 0.3805, 0.5137, 0.2797], ["O", "4e", 0.4384, 0.6555, 0.9069]], "relaxed_in": "r²SCAN", "starting_structure": "a calculated one from the Materials Project"}, "values": {"formation_energy_with_its_atom_put_in_its_element_eV": null, "element_as": null, "change_of_net_moment_muB": null}, "ground_state": {"method": "r²SCAN", "program": "dft", "energy_above_hull_meV_per_atom": 0, "magnetic_order": "antiferromagnetic"}, "notes_on_the_results": {"notes": ["Those differ slightly, which adds to the error of any difference between the runs, and can by itself fail a check.", "Its energy isn't settled. It changes the moments of atoms over 5.2 Å away by up to 1.3 μB, so the supercell has left the crystal's magnetic state. In a supercell of 76 atoms that repeats every 11.0 Å, the calculation gave 13.87 eV for the vacancy, against double hcp La (space group P6_3/mmc). That is after 0.09 eV was taken off, by an estimate, for electrons or holes that crowd the bands. The cell's net moment changed by 1.00 μB. A lone vacancy's energy in this crystal may be very different, so nothing here counts as a value. A learned potential (PET-OMat) gave DFT its first guess. Eight further starting structures for DFT had a new bond between two of the vacancy's anions, or one anion moved into the empty site. Those gave no clearly lower form.", "The remaining notes are on the crystal's structure and ground state.", "Without a U, the gap in r²SCAN of a compound with moments on an open d shell can be several times too narrow."]}, "run_times": {"this_property": ["The learned potential PET-OMat, relaxations of a supercell with a vacancy (75 atoms, 1 defect position): 3.7 min on 16 vCPUs (AMD EPYC).", "r²SCAN relaxation in a fixed cell, 11 runs (9 k-points, spin-polarised): from 65 s (76 atoms, 7 steps) to 16 min (75 atoms, 22 steps) on 16 vCPUs, summing to 61 min.", "r²SCAN single point, 5 runs (spin-polarised): from 10 s (38 atoms, 18 k-points) to 2.4 min (76 atoms, 18 k-points) on 16 vCPUs, summing to 6.3 min.", "r²SCAN relaxation in a fixed cell, with its SCF unconverged (75 atoms, 9 k-points, spin-polarised, 7 steps): 47 min on 16 vCPUs (Intel Xeon).", "r²SCAN relaxation in a fixed cell (75 atoms, 9 k-points, spin-polarised, 22 steps): 78 min on 32 vCPUs (AMD EPYC).", "Together these used 73 vCPU-hours.", "Its runs, timed or not, include those on the perfect crystal, but not any shared ones behind its element's energy."]}}